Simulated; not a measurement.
{"series": "Wet etching of Si(OH)₃–Ge(SiH₃)₃, with 3 further water molecules", "what_changes": "the etchant", "about": "These values are gathered from the members' own records, and the series may have further members that aren't given here. A pair of members is compared in the methods that have both. The methods disagree on it if two put it in opposite orders, each by more than any stated margin, and it's otherwise too close to tell if one is within that margin. Signs are counted likewise. A percentage is null where the mean size is within the margin. Agreement between methods doesn't show that they're right.", "quantities": [{"quantity": "the free-energy barrier at 25 °C, in kJ/mol, as the largest rise from the separate reactants, their complex or an intermediate", "methods_and_checks": ["Each cluster is a free molecule, whose name gives the bond that breaks after a dash, or as atoms 1 and 2 of its SMILES, and one step's rate isn't a film's etch rate. The functionals' values are def2-TZVPD single points by PySCF 2.15.1, in SMD water unless another continuum is named, on B3LYP-D4's structures, which a learned potential proposed, and with B3LYP-D4's vibrations. Any CCSD(T) is Psi4 1.11's DLPNO, with MP2's correction to the basis limit and ωB97M-V's solvation. The separate reactants are the cluster alone, and the etchant with its waters, each at 1 mol/L but for water, which is pure. Every method's barrier is along the path whose top is the lowest found by ωB97M-V, though it may start from a minimum beside that path, and every method's highest free energy is on that same path, which needn't be the lowest by the other methods. These calculations missed their check against measurements. ωB97M-V's barriers are 13 kJ/mol (17%) off on average for molecules in water, and order 49 of 53 clearly different pairs rightly, but its differences are about as far off as the measured ones are large. Against films' etch rates it's 27 kJ/mol (30%) off for Si, Ge and their compounds, and 44 (54%) too low for metals' oxides. It orders only 24 of 35 clear pairs of films rightly, and wrongly makes nitride faster than silica in dilute HF, and Ge slower than Si in H₂O₂.", {"for": ["OH⁻"], "about": "Water's own path also runs in such a bath, so a barrier above water's doesn't mean that this etchant slows the step."}, {"for": ["H₂O₂, as an oxidant", "HO₂⁻, as an oxidant", "peracetic acid, as an oxidant"], "about": "In our oxidations by peroxides, ωB97M-V is on average 14 kJ/mol (about 12% of the barrier) above CCSD(T) at 100 highest saddles whose O–O is over 1.7 Å, by up to 49, but on average level with it at 292 shorter ones. So a barrier with a long O–O is probably too high, and its choice between two mechanisms with unlike O–O lengths is unreliable."}, {"for": ["H₂O₂, as an oxidant", "HO₂⁻, as an oxidant", "peracetic acid, as an oxidant"], "about": "The products' complex is the lowest oxidised form that was found, which may lie further steps beyond the last saddle."}], "members": [{"member": "water", "note": "Associative.", "ωB97M-V": 64.6, "PBE0-D3(BJ)": 60.6, "r²SCAN-D4": 55.1, "LC-ωPBE-D3(BJ)": 69.0, "ωB97M-V in C-PCM": 70.8}, {"member": "OH⁻", "note": "Associative.", "ωB97M-V": 56.5, "PBE0-D3(BJ)": 64.8, "r²SCAN-D4": 59.7, "LC-ωPBE-D3(BJ)": 58.7, "ωB97M-V in C-PCM": 53.1}, {"member": "HF", "note": "Associative.", "ωB97M-V": 54.1, "PBE0-D3(BJ)": 56.8, "r²SCAN-D4": 51.1, "LC-ωPBE-D3(BJ)": 57.9, "ωB97M-V in C-PCM": 65.5}, {"member": "F⁻", "note": "Associative.", "ωB97M-V": 37.2, "PBE0-D3(BJ)": 43.3, "r²SCAN-D4": 36.1, "LC-ωPBE-D3(BJ)": 45.7, "ωB97M-V in C-PCM": 39.4}, {"member": "HF₂⁻", "note": "Associative.", "ωB97M-V": 57.4, "PBE0-D3(BJ)": 58.2, "r²SCAN-D4": 44.9, "LC-ωPBE-D3(BJ)": 65.2, "ωB97M-V in C-PCM": 56.2}, {"member": "H₂O₂, as an oxidant", "note": "Oxidation in several steps.", "ωB97M-V": 86.1, "PBE0-D3(BJ)": 68.7, "r²SCAN-D4": 53.7, "LC-ωPBE-D3(BJ)": 105.0, "ωB97M-V in C-PCM": 86.7}, {"member": "HO₂⁻, as an oxidant", "note": "Oxidation in several steps. Its record lists a doubt.", "ωB97M-V": 47.0, "PBE0-D3(BJ)": 42.1, "LC-ωPBE-D3(BJ)": 60.9, "ωB97M-V in C-PCM": 52.4}, {"member": "peracetic acid, as an oxidant", "note": "Oxidation in several steps.", "ωB97M-V": 74.1, "PBE0-D3(BJ)": 70.7, "r²SCAN-D4": 59.2, "LC-ωPBE-D3(BJ)": 89.4, "ωB97M-V in C-PCM": 80.8}]}, {"quantity": "the path's highest free energy above the separate reactants at 25 °C, in kJ/mol", "methods_and_checks": ["Each cluster is a free molecule, whose name gives the bond that breaks after a dash, or as atoms 1 and 2 of its SMILES, and one step's rate isn't a film's etch rate. The functionals' values are def2-TZVPD single points by PySCF 2.15.1, in SMD water unless another continuum is named, on B3LYP-D4's structures, which a learned potential proposed, and with B3LYP-D4's vibrations. Any CCSD(T) is Psi4 1.11's DLPNO, with MP2's correction to the basis limit and ωB97M-V's solvation. The separate reactants are the cluster alone, and the etchant with its waters, each at 1 mol/L but for water, which is pure. Every method's barrier is along the path whose top is the lowest found by ωB97M-V, though it may start from a minimum beside that path, and every method's highest free energy is on that same path, which needn't be the lowest by the other methods. These calculations missed their check against measurements. ωB97M-V's barriers are 13 kJ/mol (17%) off on average for molecules in water, and order 49 of 53 clearly different pairs rightly, but its differences are about as far off as the measured ones are large. Against films' etch rates it's 27 kJ/mol (30%) off for Si, Ge and their compounds, and 44 (54%) too low for metals' oxides. It orders only 24 of 35 clear pairs of films rightly, and wrongly makes nitride faster than silica in dilute HF, and Ge slower than Si in H₂O₂.", {"for": ["OH⁻"], "about": "Water's own path also runs in such a bath, so a barrier above water's doesn't mean that this etchant slows the step."}, {"for": ["H₂O₂, as an oxidant", "HO₂⁻, as an oxidant", "peracetic acid, as an oxidant"], "about": "In our oxidations by peroxides, ωB97M-V is on average 14 kJ/mol (about 12% of the barrier) above CCSD(T) at 100 highest saddles whose O–O is over 1.7 Å, by up to 49, but on average level with it at 292 shorter ones. So a barrier with a long O–O is probably too high, and its choice between two mechanisms with unlike O–O lengths is unreliable."}, {"for": ["H₂O₂, as an oxidant", "HO₂⁻, as an oxidant", "peracetic acid, as an oxidant"], "about": "The products' complex is the lowest oxidised form that was found, which may lie further steps beyond the last saddle."}], "members": [{"member": "water", "ωB97M-V": 64.6, "PBE0-D3(BJ)": 59.7, "r²SCAN-D4": 54.3, "LC-ωPBE-D3(BJ)": 69.0, "ωB97M-V in C-PCM": 70.8}, {"member": "OH⁻", "ωB97M-V": 36.6, "PBE0-D3(BJ)": 41.7, "r²SCAN-D4": 32.9, "LC-ωPBE-D3(BJ)": 44.7, "ωB97M-V in C-PCM": 32.4}, {"member": "HF", "ωB97M-V": 54.1, "PBE0-D3(BJ)": 56.8, "r²SCAN-D4": 51.1, "LC-ωPBE-D3(BJ)": 57.9, "ωB97M-V in C-PCM": 65.5}, {"member": "F⁻", "ωB97M-V": 37.2, "PBE0-D3(BJ)": 43.3, "r²SCAN-D4": 36.1, "LC-ωPBE-D3(BJ)": 45.7, "ωB97M-V in C-PCM": 39.4}, {"member": "HF₂⁻", "ωB97M-V": 57.4, "PBE0-D3(BJ)": 58.2, "r²SCAN-D4": 44.9, "LC-ωPBE-D3(BJ)": 65.2, "ωB97M-V in C-PCM": 56.2}, {"member": "H₂O₂, as an oxidant", "ωB97M-V": 86.1, "PBE0-D3(BJ)": 68.7, "r²SCAN-D4": 53.7, "LC-ωPBE-D3(BJ)": 105.0, "ωB97M-V in C-PCM": 86.7}, {"member": "HO₂⁻, as an oxidant", "ωB97M-V": 37.0, "PBE0-D3(BJ)": 42.1, "LC-ωPBE-D3(BJ)": 49.9, "ωB97M-V in C-PCM": 29.9}, {"member": "peracetic acid, as an oxidant", "ωB97M-V": 74.1, "PBE0-D3(BJ)": 70.7, "r²SCAN-D4": 59.2, "LC-ωPBE-D3(BJ)": 89.4, "ωB97M-V in C-PCM": 80.8}]}, {"quantity": "the free energy of the whole reaction with the neutral reagent, between separate molecules with no explicit water at 25 °C, in kJ/mol", "methods_and_checks": ["Each cluster is a free molecule, whose name gives the bond that breaks after a dash, or as atoms 1 and 2 of its SMILES, and one step's rate isn't a film's etch rate. The functionals' values are def2-TZVPD single points by PySCF 2.15.1, in SMD water unless another continuum is named, on B3LYP-D4's structures, which a learned potential proposed, and with B3LYP-D4's vibrations. Any CCSD(T) is Psi4 1.11's DLPNO, with MP2's correction to the basis limit and ωB97M-V's solvation. The separate reactants are the cluster alone, and the etchant with its waters, each at 1 mol/L but for water, which is pure.", "Against eight measured equilibria, ωB97M-V's net reactions are 28 kJ/mol (109%) too favourable for the four in which HF replaces a borate's OH, and 6 (47%) off on average for the rest.", {"for": ["HF"], "about": "Against the NBS tables (Wagman et al., J. Phys. Chem. Ref. Data 11, Suppl. 2, 1982), ωB97M-V in SMD hydrates a lone HF 14 kJ/mol (43%) too weakly, and a water 4 kJ/mol (16%) too strongly, which by itself makes the side with HF too high."}], "members": [{"member": "water", "ωB97M-V": -99.3, "PBE0-D3(BJ)": -83.9, "r²SCAN-D4": -97.7, "LC-ωPBE-D3(BJ)": -87.8, "CCSD(T)": -97.7, "ωB97M-V in C-PCM": -103.2}, {"member": "HF", "ωB97M-V": -133.4, "PBE0-D3(BJ)": -116.8, "r²SCAN-D4": -133.9, "LC-ωPBE-D3(BJ)": -120.8, "CCSD(T)": -132.8, "ωB97M-V in C-PCM": -135.0}, {"member": "H₂O₂, as an oxidant", "ωB97M-V": -440.0, "PBE0-D3(BJ)": -419.6, "r²SCAN-D4": -432.4, "LC-ωPBE-D3(BJ)": -431.9, "CCSD(T)": -446.1, "ωB97M-V in C-PCM": -438.7}, {"member": "peracetic acid, as an oxidant", "ωB97M-V": -443.3, "PBE0-D3(BJ)": -420.6, "r²SCAN-D4": -426.2, "LC-ωPBE-D3(BJ)": -436.3, "CCSD(T)": -446.7, "ωB97M-V in C-PCM": -440.1}], "agreement": {"margin": 4.0, "all methods": {"on_each_member's_sign": {"agree": 4, "disagree": 0}, "on_each_pair's_order": {"agree": 5, "disagree": 1}}, "PBE0-D3(BJ) against ωB97M-V": {"on_each_member's_sign": {"agree": 4, "disagree": 0}, "on_each_pair's_order": {"agree": 5, "disagree": 0, "too_close_to_tell": 1}, "mean_difference": 18.8, "mean_absolute_difference_as_percent_of_the_mean_size": 6.7, "mean_absolute_difference_in_changes_between_members_as_percent_of_their_mean_size": 1.9}, "r²SCAN-D4 against ωB97M-V": {"on_each_member's_sign": {"agree": 4, "disagree": 0}, "on_each_pair's_order": {"agree": 5, "disagree": 0, "too_close_to_tell": 1}, "mean_difference": 6.45, "mean_absolute_difference_as_percent_of_the_mean_size": 2.4, "mean_absolute_difference_in_changes_between_members_as_percent_of_their_mean_size": 4.4}, "LC-ωPBE-D3(BJ) against ωB97M-V": {"on_each_member's_sign": {"agree": 4, "disagree": 0}, "on_each_pair's_order": {"agree": 5, "disagree": 0, "too_close_to_tell": 1}, "mean_difference": 9.8, "mean_absolute_difference_as_percent_of_the_mean_size": 3.5, "mean_absolute_difference_in_changes_between_members_as_percent_of_their_mean_size": 1.5}, "CCSD(T) against ωB97M-V": {"on_each_member's_sign": {"agree": 4, "disagree": 0}, "on_each_pair's_order": {"agree": 5, "disagree": 0, "too_close_to_tell": 1}, "mean_difference": -1.83, "mean_absolute_difference_as_percent_of_the_mean_size": 1.0, "mean_absolute_difference_in_changes_between_members_as_percent_of_their_mean_size": 2.0}, "ωB97M-V in C-PCM against ωB97M-V": {"on_each_member's_sign": {"agree": 4, "disagree": 0}, "on_each_pair's_order": {"agree": 5, "disagree": 0, "too_close_to_tell": 1}, "mean_difference": -0.25, "mean_absolute_difference_as_percent_of_the_mean_size": 0.9, "mean_absolute_difference_in_changes_between_members_as_percent_of_their_mean_size": 1.8}}}]}